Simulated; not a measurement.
{"step": "SiI3* → SiI2* + I*", "face": "δ-Ni₂Si(100)", "about": "Part of a network of reactions for the thermal atomic layer deposition of Ni2Si on itself. The slab was cut from the crystal at rev-vdW-DF2's lattice (a = 5.016, b = 3.715, c = 7.040 Å), and is 6.9 Å thick, with its lowest 44% of atoms held and Ni outermost. In rev-vdW-DF2 it had the lowest surface energy, by only 1 to 3%, of 57 endings of 9 low-index faces that aren't polar, each in its smallest cell, at chemical potentials midway between those of the film's equilibria with its two neighbouring solids. In rev-vdW-DF2's tests of this slab with Cl, CO and an adatom, a finer k-mesh than the energies' moved an energy of adsorption by up to 0.007 eV (0.5%), a wider cell (where the site was the same) by 0.009 eV (0.7%), and more held layers by 0.07 eV (5.0%), where the percentages are of those energies' mean size. The film is taken to be this form of the crystal, though it may grow in another, or be amorphous.", "method": "Plane-wave PAW DFT in our DFT code. rev-vdW-DF2 made the structures and vibrations, from starts that learned potentials proposed, and r²SCAN+rVV10, optB88-vdW and RPBE are single points on those structures. optB88-vdW is close kin to rev-vdW-DF2, so their agreement shows little, and RPBE has no dispersion, so it binds large fragments too weakly. A star marks what is adsorbed. Each fragment is alone in its cell on a clean face, where a film that grows is crowded and rough. Energies are electronic, with no zero-point energy unless they say so. The slab is Ni48Si24, with its lowest 32 atoms held, in a cell of 1.05 nm² by 22.5 Å, with a dipole correction. Its k-mesh is 2×2 shifted for structures and 3×3 for energies, which are extrapolated from a Gaussian smearing of 0.2 eV. Each energy had a search for lower electronic states. rev-vdW-DF2's also tested for a magnet, and the other methods have spin only where it found one. Wavenumbers are with the slab held still, so by the reduced mass the stretch of a bond to one of its atoms is too low, by up to about half where that atom is much the lighter. Reactants and products are each at their lowest found, and apart, from runs that aren't among those timed here. Atoms count as bonded within 1.22 times the sum of their covalent radii plus 0.1 Å, and hollows of different stacking aren't told apart.", "search": "The learned potential PET-MAD began 18 scans and 40 guesses with the bonds half made, and refined the lowest, which it also tried at 24 other places. Another learned potential climbed from 32 copies of the lowest tops. DFT tried 3 of the lowest paths, and a lower one may exist. Moves between sites and conformers are taken to be faster than the step. One calculator jumped between all these structures, which is the likely cause of any warning on its trajectory's energy.", "known_errors": ["Against 15 barriers of small molecules on Ru, Rh, Ir and NiAl, derived from measurements (three are those of functionals that match molecular beams, one of them RPBE), the mean absolute error was 0.41 eV (46% of the mean size) in rev-vdW-DF2, 0.50 (55%) in r²SCAN+rVV10, 0.35 (39%) in optB88-vdW and 0.16 (18%) in RPBE. On average rev-vdW-DF2 put the 7 from the gas 0.56 eV (77%) too low, the 5 splittings on the surface 0.29 eV (31%) too low and the 3 recombinations 0.28 eV (22%) too high. In rev-vdW-DF2, 29 differences between them of over 0.2 eV (0.87 on average) were 58% off, and 86% had the right sign. So rev-vdW-DF2 missed our pass mark (0.2 eV and 25%, with differences under 50% off and 85% right in sign). RPBE met it. Trends between faces are barely tested. No measured case had a halogen, a precursor or a large ligand, or was on Mo or a silicide.", "A random 162 steps were searched again on PET-MAD alone, about three times as hard and from another seed. In rev-vdW-DF2 its top was over 0.1 eV lower (about 14% of a typical barrier) in 24, and that much higher in 11. Only 10 of the lower ones were converged saddles that lead to the products, and those were at most 0.5 eV lower.", "As a test of the program alone, VASP made r²SCAN+rVV10 single points on the same structures for 1099 steps of smaller fragments without spin. Its barriers differed from our DFT code's by a mean 0.004 eV (0.6% of their mean size), and by at most 0.03."], "outcome": "In DFT a rough band between a minimum of the reactants and one of the products showed no saddle above both, so the top is the highest minimum on it.", "top_above_the_reactants_eV": {"rev-vdW-DF2": 0.0, "r²SCAN+rVV10": 0.0, "optB88-vdW": 0.0, "RPBE": 0.0, "range": "0.00 eV, of values near zero (0.00 eV without RPBE)"}, "reaction_energy_eV": {"rev-vdW-DF2": -0.88, "r²SCAN+rVV10": -0.85, "optB88-vdW": -0.82, "RPBE": -0.58, "range": "0.30 eV, 38% of their mean size (0.06 eV without RPBE)", "signs": "agree"}, "rates": {"about": "By transition-state theory, at kT/h over the highest in free energy of the top and the two sides, with no tunnelling, diffusion or count of equivalent paths. Where two fragments meet, a constant is per site, and is to be multiplied by both coverages. The adsorbate's atoms vibrate harmonically on a rigid slab, with imaginary modes and those under 50 cm⁻¹ raised to that, which understates the entropy of what is loosely bound.", "°C": [200, 300, 400], "forward": {"rev-vdW-DF2_zero_point_change_to_the_top_eV": 0.0, "rev-vdW-DF2_prefactor_over_the_top_at_300_°C_per_s": "1.2e+13", "log10_rate_constant_per_s": {"rev-vdW-DF2": [13.0, 13.1, 13.1], "r²SCAN+rVV10": [13.0, 13.0, 13.1], "optB88-vdW": [13.0, 13.1, 13.1], "RPBE": [13.0, 13.1, 13.1], "range": [0.0, 0.1, 0.0], "range_without_RPBE": [0.0, 0.1, 0.0]}}, "backward": {"rev-vdW-DF2_zero_point_change_to_the_top_eV": 0.01, "rev-vdW-DF2_prefactor_over_the_top_at_300_°C_per_s": "7.9e+12", "log10_rate_constant_per_s": {"rev-vdW-DF2": [3.3, 5.0, 6.3], "r²SCAN+rVV10": [3.6, 5.3, 6.5], "optB88-vdW": [4.0, 5.6, 6.7], "RPBE": [6.5, 7.7, 8.5], "range": [3.2, 2.7, 2.2], "range_without_RPBE": [0.7, 0.6, 0.4]}}}, "in_rev-vdW-DF2": {"apart": {"SiI3*": "I to 1 Ni; Si to 2 Ni; I to 2 Ni", "I*": "I to 2 Ni", "SiI2*": "I to 2 Ni (×2); Si to 2 Ni and 1 Si"}, "along_the_path": {"before": {"eV_against_the_top_on_the_structures_mesh": 0.0, "parting_I1–Si2_Å": 2.76, "bonded": "I to 1 Ni; Si to 2 Ni; I to 2 Ni"}, "top": {"eV_against_the_top_on_the_structures_mesh": 0.0, "parting_I1–Si2_Å": 2.76, "bonded": "I to 1 Ni; Si to 2 Ni; I to 2 Ni"}, "after": {"eV_against_the_top_on_the_structures_mesh": -0.09, "parting_I1–Si2_Å": 3.55, "bonded": "I to 1 Ni and 1 Si; Si to 2 Ni; I to 2 Ni"}}, "at_the_top": {"bonds_to_the_slab_Å": {"I1–Ni(s)": [2.55], "Si2–Ni(s)": [2.21, 2.33], "I3–Ni(s)": [2.59, 2.66]}, "own_bonds_Å": {"I1–Si2": 2.76, "Si2–I3": 2.73, "Si2–I4": 2.49}, "bader_charge_e": 0.01, "bader_charges_e": {"I1": -0.27, "Si2": 0.9, "I3": -0.21, "I4": -0.41}, "work_function_eV": {"clean": 4.95, "with_it": 4.88}, "d_band_centre_of_the_bonded_atoms_when_clean_eV": -1.48, "largest_move_of_a_slab_atom_Å": 0.45, "wavenumbers_cm-1": "14 29 32 49 64 75 94 106 115 218 246 385", "structure_Å": "I1 0.00 0.00 2.56; Si2 2.09 1.47 1.52; I3 3.95 -0.46 2.00; I4 2.44 3.09 3.38; Ni(s) 0.48 0.54 0.12; Ni(s) 2.21 2.34 -0.52; Ni(s) 4.90 -0.16 -0.46; Ni(s) 3.15 -1.95 0.04"}}, "notes": ["Another path has a saddle in rev-vdW-DF2, at +0.21 eV from this top."], "doubts": ["Some of these results are doubtful; see the notes after them."], "notes_on_the_results": {"doubts": ["SiI2* is 0.12 eV higher in rev-vdW-DF2 in the lowest pose found with no bond past the usual limit."]}, "run_times": ["a search for a fragment's poses with the learned potential PET-MAD (76 atoms): 433 s on 16 vCPUs (AMD EPYC).", "a search for a step's saddles with the learned potential PET-MAD (76 atoms): 559 s on 16 vCPUs (AMD EPYC).", "rev-vdW-DF2 search for a saddle and its ends in our DFT code, with the learned potential PET-MAD choosing the steps, 2 runs (76 atoms): 422 to 2,122 s each on 16 vCPUs (Intel Xeon).", "rev-vdW-DF2 relaxation of a slab in our DFT code (72 atoms): 23 s on 16 vCPUs (AMD EPYC).", "rev-vdW-DF2 single point on a slab in our DFT code, with a search for lower electronic states, 3 runs (72 to 76 atoms): 21 to 226 s each on 16 vCPUs (AMD EPYC).", "r²SCAN+rVV10 single point on a slab in our DFT code, with a search for lower electronic states, 2 runs (72 to 76 atoms): 89 to 352 s each on 16 vCPUs (AMD EPYC, Intel Xeon).", "optB88-vdW single point on a slab in our DFT code, with a search for lower electronic states, 2 runs (72 to 76 atoms): 32 to 38 s each on 16 vCPUs (AMD EPYC).", "RPBE single point on a slab in our DFT code, with a search for lower electronic states, 2 runs (72 to 76 atoms): 26 to 77 s each on 16 vCPUs (AMD EPYC, Intel Xeon).", "searches for saddles and their ends with a learned potential, and not DFT (76 atoms): 18 s on one shared H100.", "rev-vdW-DF2 force constants of an adsorbate by finite differences in our DFT code (76 atoms): 234 s on 16 vCPUs (AMD EPYC)."]}